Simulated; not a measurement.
{"formula": "Zn4B6O13", "space_group": "I-43m", "property": "Seebeck coefficient against doping and temperature", "of": {"carriers": "holes"}, "method": {"name": "Boltzmann equation at a constant relaxation time, on HSE06's bands with spin–orbit coupling, as our own script fitted them to its levels and r²SCAN's", "program": "The DFT code and BoltzTraP2 26.3.1"}, "notes": ["BoltzTraP2 interpolated the bands from 58 k-points that symmetry leaves distinct, and misses further points near the edges by about 1 meV.", "Each mass is that of one parabolic band with as many holes and the same conductivity or Seebeck coefficient.", "While one sign of carrier conducts, the coefficient depends on how the relaxation time changes with energy, and not on its length. The second set of values has scattering in proportion to the density of states, which in doped crystals missed measurements by more, nearly always falling short, and sometimes had the wrong sign.", "Doping only moves the Fermi level in the static crystal's bands, which is crude at 10²¹ per cm³. Phonon drag and polarons are left out, and whether the crystal can be so doped or so heated isn't calculated.", "The remaining notes are on the crystal's structure and ground state.", "The gap in r²SCAN is typically 20 to 30% too narrow, by our tests."], "caution": "Some of these results are doubtful; see the notes after them.", "structure": {"cell": {"a": 7.462}, "sites": [["Zn", "8c", 0.1527, 0.1527, 0.1527], ["B", "12d", 0.25, 0.5, 0], ["O", "2a", 0, 0, 0], ["O", "24g", 0.14, 0.14, 0.4151]], "relaxed_in": "r²SCAN", "starting_structure": "a measured one from the Crystallography Open Database"}, "values": {"net_doping_per_cm3": [1e+18, 1e+19, 1e+20, 1e+21], "seebeck_coefficient_microvolt_per_K": {"300 K": [786, 588, 390, 192], "600 K": [836, 637, 439, 240], "900 K": [862, 664, 465, 266]}, "seebeck_coefficient_with_scattering_by_density_of_states_microvolt_per_K": {"300 K": [762, 564, 367, 178], "600 K": [830, 632, 434, 237], "900 K": [868, 670, 471, 274]}, "conductivity_over_relaxation_time_1e18_per_ohm_m_s": {"300 K": [0.0066, 0.066, 0.65, 6.2], "600 K": [0.005, 0.05, 0.49, 4.7], "900 K": [0.004, 0.04, 0.4, 3.8]}, "fermi_level_below_the_valence_band_top_eV": {"300 K": [-0.18, -0.12, -0.06, 0.0], "600 K": [-0.41, -0.29, -0.17, -0.05], "900 K": [-0.66, -0.48, -0.3, -0.11]}, "conductivity_mass_in_electron_masses": {"300 K": [4.3, 4.3, 4.3, 4.6], "600 K": [5.7, 5.7, 5.7, 6.0], "900 K": [7.1, 7.1, 7.1, 7.4]}, "seebeck_mass_in_electron_masses": {"300 K": [9.7, 9.7, 9.6, 9.0], "600 K": [7.1, 7.1, 7.0, 6.7], "900 K": [5.8, 5.8, 5.8, 5.6]}, "highest_power_factor_over_relaxation_time_1e10_W_per_m_K2_s": {"300 K": 23, "600 K": 27, "900 K": 27}, "doping_at_that_power_factor_per_cm3": {"300 K": 1e+21, "600 K": 1e+21, "900 K": 1e+21}, "seebeck_coefficient_at_that_power_factor_microvolt_per_K": {"300 K": 192, "600 K": 240, "900 K": 266}, "gap_of_these_bands_eV": 5.48}, "ground_state": {"method": "r²SCAN", "program": "dft", "energy_above_hull_meV_per_atom": 0, "magnetic_order": "none"}, "notes_on_the_results": {"notes": ["The bands are r²SCAN's, corrected by a fit to HSE06's own levels at 34 k-points. Near the edges the fit misses a point that is left out of it by about 3 meV, on average.", "The bands have a gap of 5.48 eV, against a gap of 4.10 eV in r²SCAN with spin–orbit coupling.", "Within 0.3 eV of their top, the valence bands have maxima at N (6 valleys), at P (2 valleys, 0.04 eV lower), at Γ (one valley, 0.19 eV lower) and at H (one valley, 0.20 eV lower). Valleys with a barrier of under 15 meV between them count as one.", "The highest power factor is sought among the dopings of 10¹⁷ to 10²¹ per cm³ that give the coefficient the carriers' own sign, and leave the Fermi level within 0.5 eV of the gap. At 300, 600 and 900 K it is still rising at one of those limits."], "on_the_method": {"known_error": "In our only tests with gaps over 1 eV in r²SCAN, on three oxides and TiCoSb, whose gaps reach 2.2 eV, it fell short of all 14 measured coefficients, typically by a third."}}, "run_times": {"this_property": ["r²SCAN+SOC single point with band energies, 4 runs (23 atoms, 4×4×4 k-mesh): from 13 s (bands at 2 k-points) to 62 s (bands at 76 k-points) on 16 vCPUs (AMD EPYC), summing to 1.8 min.", "Gaussian-process model of a hybrid's correction to the bands, 3 runs: 1 to 2 s each on 4 vCPUs (AMD EPYC), summing to 4 s.", "HSE06+SOC single point with band energies, 3 runs (23 atoms, 3×3×3 k-mesh, light settings): from 4.0 min (bands at 9 k-points) to 5.0 min (bands at 12 k-points) on 16 vCPUs (AMD EPYC), summing to 13 min.", "BoltzTraP2, band interpolation and Boltzmann transport (23 atoms, 26 bands, 58 irreducible k-points): 9 s on 4 vCPUs (AMD EPYC).", "BoltzTraP2, band interpolation and search for valleys (23 atoms, 26 bands, 58 irreducible k-points): 3 s on 4 vCPUs (AMD EPYC).", "Together these used 4.0 vCPU-hours."]}}